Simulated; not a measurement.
{"formula": "Y4AlGe8", "space_group": "Pmm2", "property": "relaxed structure and formation energy", "method": {"name": "r²SCAN", "program": "dft", "known_error": "On alloys and other crystals with few anions or none in our tests, it missed measured formation enthalpies by 0.05 eV per atom and volumes by 1.5% on average. Its competing phases and elements may have used any of our builds. Put on one zero, their energies agreed within 0.13 meV per atom in nine of ten, but about one magnetic run in fifty ended in another state."}, "notes": ["A learned potential took the relaxation's first steps, and DFT finished it. No distortion of lower symmetry was looked for, except any that an order of spins or orbitals brings, so the crystal may be unstable against one.", "The hull is built from a list of measured and predicted phases of these elements, in the same method. Most of those were relaxed by a learned potential and then loosely by DFT, which in a few left the potential's cell as it was.", "In our tests the cohesive energies of 22 transition metals missed by 0.4 eV per atom on average, and a compound carries its elements' errors in proportion.", "The states at the Fermi level are averaged over about 0.1 eV.", "A label such as Y1 counts that element's sites, in the structure's order.", "The formation energy is relative to hcp Y (ferromagnetic in r²SCAN, unlike the real metal; the moments lower that metal by about 40 meV per Y atom), fcc Al and diamond Ge.", "Our list of phases has no other structure of this formula, so none was compared.", "The relaxed crystal is itself among the listed phases, one from the Materials Project."], "structure": {"cell": {"a": 3.973, "b": 4.157, "c": 16.512}, "sites": [["Y", "1a", 0, 0, 0], ["Y", "1b", 0, 0.5, 0.4855], ["Y", "1c", 0.5, 0, 0.2058], ["Y", "1d", 0.5, 0.5, 0.6954], ["Al", "1a", 0, 0, 0.7703], ["Ge", "1a", 0, 0, 0.3493], ["Ge", "1a", 0, 0, 0.6248], ["Ge", "1b", 0, 0.5, 0.1529], ["Ge", "1b", 0, 0.5, 0.8581], ["Ge", "1c", 0.5, 0, 0.5257], ["Ge", "1c", 0.5, 0, 0.8608], ["Ge", "1d", 0.5, 0.5, 0.0549], ["Ge", "1d", 0.5, 0.5, 0.342]], "relaxed_in": "r²SCAN", "before_relaxation": {"source": "a calculated one from the Materials Project", "space_group": "Pmm2", "cell": {"a": 4.047, "b": 4.171, "c": 16.374}, "sites": [["Y", "1a", 0, 0, 0], ["Y", "1b", 0, 0.5, 0.4839], ["Y", "1c", 0.5, 0, 0.2003], ["Y", "1d", 0.5, 0.5, 0.6956], ["Al", "1a", 0, 0, 0.7705], ["Ge", "1a", 0, 0, 0.3455], ["Ge", "1a", 0, 0, 0.6231], ["Ge", "1b", 0, 0.5, 0.1507], ["Ge", "1b", 0, 0.5, 0.8609], ["Ge", "1c", 0.5, 0, 0.522], ["Ge", "1c", 0.5, 0, 0.8624], ["Ge", "1d", 0.5, 0.5, 0.0491], ["Ge", "1d", 0.5, 0.5, 0.3398]]}}, "values": {"formation_energy_eV_per_atom": -0.581, "energy_above_hull_meV_per_atom": 69, "cohesive_energy_eV_per_atom": 4.51, "band_gap_eV": 0.0, "states_at_fermi_level_per_eV_per_atom": 0.27, "unenhanced_sommerfeld_coefficient_mJ_per_K2_per_mol_of_atoms": 0.63, "density_g_per_cm3": 5.87, "volume_Å3_per_atom": 20.98, "magnetic_order": "none", "dimensions_of_bonding": 3, "is_polar": true, "nearest_neighbours_Å": {"Al–Ge": 2.4, "Ge–Ge": 2.56, "Y–Ge": 2.95}, "neighbours": {"Y1 and Y3": "10 Ge at 3.00 to 3.27 Å", "Y2": "10 Ge at 2.95 to 3.10 Å", "Y4": "10 Ge at 3.10 to 3.49 Å and 4 Al at 3.13 Å", "Al": "5 Ge (1 at 2.40, 2 at 2.49 and 2 at 2.53 Å) and 4 Y at 3.13 Å", "Ge1 and Ge8": "4 Ge at 2.88 Å and 4 Y at 3.06 to 3.09 Å", "Ge2": "1 Al at 2.40 Å, 2 Ge at 2.57 Å and 6 Y at 3.10 Å", "Ge3 and Ge7": "2 Ge at 2.56 Å (102° apart) and 6 Y at 3.00 to 3.27 Å", "Ge4": "2 Al at 2.53 Å (110° apart), 4 Ge at 2.88 Å and 4 Y (2 at 3.13 and 2 at 3.34 Å)", "Ge5": "2 Ge at 2.57 Å (101° apart) and 6 Y (4 at 2.95 and 2 at 3.49 Å)", "Ge6": "2 Al at 2.49 Å (106° apart), 4 Ge at 2.88 Å and 4 Y (2 at 3.04 and 2 at 3.43 Å)"}, "shortest_distances_of_other_pairs_Å": {"Y–Y": 3.94, "Al–Al": 3.97}, "lowest_mixture_of_other_formulas": [{"formula": "Y3Ge5", "space_group": "Fdd2", "share_of_atoms": 0.513, "formation_energy_eV_per_atom": -0.774, "structure_is_from": "the Materials Project"}, {"formula": "Y3Al2Ge4", "space_group": "C2/m", "share_of_atoms": 0.346, "formation_energy_eV_per_atom": -0.73, "structure_is_from": "Alexandria"}, {"formula": "Ge", "share_of_atoms": 0.141}], "energy_above_that_mixture_meV_per_atom": 69}, "notes_on_the_results": {"notes": ["No lower state came from starting with parallel spins."]}, "run_times": {"relaxation_and_ground_state": ["The learned potential PET-MAD, first guess at the structure, which DFT may not use (13 atoms): 15 s on 4 vCPUs (AMD EPYC).", "r²SCAN single point, 5 runs (13 atoms): from 20 s (140 k-points, light settings) to 59 s (324 k-points) on 4 vCPUs (Intel Xeon), summing to 3.2 min.", "r²SCAN relaxation (13 atoms, 160 k-points, 5 steps): 82 s on 4 vCPUs (Intel Xeon Platinum 8259CL).", "r²SCAN single point with band energies (13 atoms, 160 k-points, bands at 184 k-points): 54 s on 4 vCPUs (Intel Xeon 6975P-C).", "Together these used 23 vCPU-minutes."]}}